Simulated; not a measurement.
{"formula": "NiIr5Zn6", "space_group": "Cmmm", "property": "optical response and colour of a metal", "method": {"name": "r²SCAN", "program": "dft", "known_error": "In our tests on 21 metals, its reflectance near 633 nm missed the measured one by 4 percentage points in the median, but by 19 to 28 in copper, TiN and AuAl₂, and in an earlier test by 38 in VN."}, "notes": ["The spectrum is that of independent particles, without local fields or spin–orbit coupling. The free electrons' damping isn't calculated, but taken as 0.1 eV. The transitions between bands are smeared by 0.1 eV, and their lifetimes, which would smooth peaks and dips, are left out.", "A reflectance is a flat surface's at normal incidence, and the colour is that of its mirror reflection in daylight. They and ε are means over polarisations. The film is free-standing and has that mean ε, and the sunlight is AM1.5G. The sphere is far smaller than the wavelength, and a value for a range is a mean over photon energy.", "The lowest plasmon is taken as the first energy at which ε₁ rises through zero with an ε₂ under 2, or under 5 if that zero is sharp. The strongest peak of energy loss can lie far higher. Over 8 eV ε₁ often grazes zero, so the plasmon can be many eV wide, and another zero could have counted. Its energy hasn't been tested against measurement."], "values": {"unscreened_plasma_energy_of_free_electrons_eV": 6.17, "least_unscreened_plasma_energy_over_polarisations_eV": 5.77, "polarisation_of_plasmon_and_onset": "along a", "lowest_plasmon_eV": 19.97, "interband_onset_eV": null, "reflectance_percent": {"450 nm": 48, "550 nm": 47, "633 nm": 52, "650 nm": 53}, "permittivity_at_633_nm": {"ε1": -3.3, "ε2": 12}, "interband_ε2": {"0.5 eV": 64, "0.75 eV": 29, "1 eV": 17, "1.25 eV": 12, "1.5 eV": 10, "2 eV": 12, "3 eV": 12, "5 eV": 5.0}, "plasmonic_quality_−ε1/ε2_at_633_nm": 0.27, "colour_CIELAB": {"L*": 75, "a*": 3, "b*": 0, "C*": 3}, "sunlight_absorbed_by_an_opaque_piece_percent": 35, "daylight_through_a_10_nm_film_percent": 34, "width_of_hyperbolic_range_eV": 0.0, "absorption_of_a_small_sphere_in_water_um2_per_um3": {"400 to 700 nm": 20, "700 to 1350 nm": 6.2}, "mean_interband_ε2_from_800_to_2500_nm": 22}, "structure": {"cell": {"a": 4.211, "b": 12.632, "c": 5.987}, "sites": [["Ni", "2a", 0, 0, 0], ["Ir", "2d", 0, 0, 0.5], ["Ir", "4i", 0, 0.334, 0], ["Ir", "4j", 0, 0.3346, 0.5], ["Zn", "4l", 0, 0.5, 0.2433], ["Zn", "8n", 0, 0.1648, 0.2481]], "relaxed_in": "r²SCAN", "starting_structure": "a calculated one from the Alexandria database"}, "ground_state": {"method": "r²SCAN", "program": "dft", "energy_above_hull_meV_per_atom": 49, "magnetic_order": "none"}, "notes_on_the_results": {"notes": ["The free electrons' plasma energy is 6.17 eV (6.7 along a, 6.0 along b and 5.8 along c). The plasmon is given for light polarised along a, where the crystal conducts best. That polarisation's ε₁ first rises through zero at 4.72 eV, but with an ε₂ of 5.3 that is too damped to count as a plasmon. The lowest zero that is sharp, or has little loss, is the plasmon at 19.97 eV.", "Up to 8 eV, the mean ε₂ of the transitions between bands has local peaks of 13 at 2.6 eV and 7.1 at 6.0 eV. For light polarised along a, the ε₂ of the transitions between bands is already over 1 at 0.3 eV, the lowest energy that is looked at, so no onset is given. A clear window, in which it stays under 1 just above the plasmon, is looked for only where the plasmon lies under 5 eV.", "At 633 nm, depending on the polarisation, it reflects 54% along a, 53% along b and 47% along c, a contrast of 7 points.", "Between 0.5 and 5 eV, a small sphere of it in water absorbs with its most prominent peak at 4.64 eV, where its cross-section for each volume is 65 μm² per μm³ and ε is −0.31 + 5.5i for the polarisation that absorbs most. The sphere's plasmon needs ε₁ near −3.5 and a small ε₂.", "From 2.10 eV to 2.50 eV, ε₁ is negative for one polarisation and positive for another, and that is the widest of several such stretches. But to count as hyperbolic it has to be larger in size than ε₂ in both, and no such range is 0.05 eV wide. Within that stretch it comes nearest at 2.24 eV, where ε is −1.5 + 12i along a, −1.3 + 13i along b and 1.6 + 13i along c."]}, "run_times": {"this_property": ["r²SCAN single point with independent-particle optics (12 atoms, 420 k-points, 210-point k-mesh for the optics, 171 bands, k·p interpolation between the k-points): 4.8 min on 4 vCPUs (Intel Xeon)."]}}